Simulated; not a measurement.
{"formula": "C13H15ClN2O", "space_group": "P2_1", "property": "refractive index and optical absorption", "method": {"name": "r²SCAN+rVV10 by independent particles, moved to HSE06's gap, without excitons, local fields, phonons or spin–orbit coupling", "program": "dft", "known_error": "In our tests on three crystals of molecules or rare-gas atoms the refractive index was 6 to 9% too high, partly because their relaxed cells are denser than the measured ones."}, "notes": ["Local fields, which are strong in a molecule or a molecular ion, would lower the index most along its bonds, and can halve the birefringence, though they hardly changed a carbonate's.", "The onsets rest on HSE06's gap, which is too narrow in such crystals, and leave out excitons, which lower a real edge and so take back much of that error, or reverse it. In our two tests, that gap lay 0.3 and 0.4 eV above the measured edge of absorption.", "Coordinates of k are in the reciprocal axes of the conventional cell.", "The remaining notes are on the crystal's structure and ground state.", "In a crystal of molecules, the gap in r²SCAN+rVV10 was typically 35 to 45% narrower than by G₀W₀ in our tests."], "values": {"refractive_index_at_long_wavelengths": 1.82, "electronic_permittivity": 3.32, "refractive_index_at_589_nm": 1.89, "refractive_index_at_589_nm_by_polarisation": {"along b": 1.59, "at 25° from a": 1.97, "at 29° from c": 2.08}, "birefringence_at_long_wavelengths": 0.405, "birefringence_at_589_nm": 0.485, "abbe_number": 14, "onset_of_direct_absorption_at_1_per_μm_eV": 3.56, "onset_above_band_gap_eV": 0.1, "onset_of_direct_absorption_at_10_per_μm_eV": 3.74, "direct_absorption_at_589_nm_per_μm": 0, "efficiency_of_an_ideal_solar_cell_0.5_μm_thick_by_direct_absorption_percent": 1.1}, "structure": {"cell": {"a": 8.603, "b": 6.962, "c": 9.528, "beta": 94.45}, "sites": [["C", "2a", 0.015, 0, 0.1721], ["C", "2a", 0.0356, 0.138, 0.626], ["C", "2a", 0.0672, 0.1572, 0.785], ["C", "2a", 0.12, 0.3575, 0.8357], ["C", "2a", 0.3113, 0.3596, 0.2717], ["C", "2a", 0.3413, 0.3134, 0.0143], ["C", "2a", 0.3679, 0.8109, 0.6714], ["C", "2a", 0.3767, 0.3797, 0.4071], ["C", "2a", 0.395, 0.7578, 0.0446], ["C", "2a", 0.4032, 0.3184, 0.1593], ["C", "2a", 0.4331, 0.7949, 0.8114], ["C", "2a", 0.4479, 0.2808, 0.9137], ["C", "2a", 0.4621, 0.8545, 0.5663], ["H", "2a", 0.0003, -0.0088, 0.5983], ["H", "2a", 0.037, 0.6191, 0.1615], ["H", "2a", 0.0571, 0.734, 0.416], ["H", "2a", 0.0832, 0.9824, 0.2731], ["H", "2a", 0.092, 0.964, 0.0887], ["H", "2a", 0.1455, 0.7091, 0.8728], ["H", "2a", 0.1109, 0.3232, 0.0534], ["H", "2a", 0.1406, 0.1689, 0.5721], ["H", "2a", 0.1573, 0.0545, 0.8223], ["H", "2a", 0.2082, 0.4129, 0.7691], ["H", "2a", 0.1864, 0.3769, 0.2524], ["H", "2a", 0.2431, 0.7928, 0.6505], ["H", "2a", 0.3061, 0.4166, 0.4924], ["H", "2a", 0.3141, 0.7296, 0.1243], ["H", "2a", 0.4113, 0.2711, 0.8029], ["O", "2a", 0.0316, 0.695, 0.84], ["N", "2a", 0.1891, 0.3509, 0.9802], ["N", "2a", 0.3333, 0.7636, 0.9132], ["Cl", "2a", 0.3805, 0.8814, 0.3952]], "relaxed_in": "r²SCAN+rVV10", "starting_structure": "a measured one from the Crystallography Open Database"}, "ground_state": {"method": "r²SCAN+rVV10", "program": "dft", "energy_above_hull_meV_per_atom": 192, "magnetic_order": "none"}, "notes_on_the_results": {"notes": ["Every transition is moved up by 0.72 eV, which makes the least direct gap 3.47 eV, as in HSE06. That is also its band gap.", "The transition across r²SCAN+rVV10's least direct gap, at the zone-boundary point k = (0.5, 0, −0.5), is weak: its Kane energy 2|p|²/m is 0.02 eV, as a mean over polarisations. The first transition at that point whose mean Kane energy is 1 eV or more lies 0.99 eV higher.", "Some polarisation reaches 1 per μm at 3.51 eV, and at 3.75 eV all of them do, a spread of 0.24 eV. The first polarisation lies along b and the last at 7° from c, 90° apart.", "Up to 10 eV, the mean ε₂, smoothed by 0.1 eV, has peaks of 4.0 at 3.8 eV, 3.1 at 4.6 eV, 3.8 at 5.5 eV and 1.2 at 6.9 eV."]}, "run_times": {"this_property": ["HSE06 single point (64 atoms, 16 k-points): 37 s on 32 vCPUs (Intel Xeon).", "r²SCAN+rVV10 single point with independent-particle optics (64 atoms, 36 k-points, 18-point k-mesh for the optics, 235 bands, k·p interpolation between the k-points): 48 s on 16 vCPUs (AMD EPYC).", "r²SCAN+rVV10 single point with independent-particle optics (64 atoms, 36 k-points, 1 k-point for the optics, 87 empty bands): 34 s on 16 vCPUs (AMD EPYC).", "Together these used 42 vCPU-minutes."]}}